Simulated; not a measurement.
{"property": "XPS core-level shifts at a defect", "host": "wurtzite AlN", "formula": "AlN", "space_group": "P6_3mc", "defect": "As on a site of Al", "symbol": "As_Al(-2)", "charge": -2, "series": ["Core-level shifts of As in wurtzite AlN", "Core-level shifts of the host's atoms around a guest on a site of Al in wurtzite AlN"], "method": "Every value is calculated by DFT, and not measured, in the plane-wave PAW program VASP 6.6.1. The cell has 160 sites, on a lattice from r²SCAN in our DFT code, with one mean-value k-point, a cutoff of 410 eV and the PAW files Al_GW, As_GW and N. The start is the lowest state of this charge in an earlier search of many sites, shapes and spins, in r²SCAN and HSE06. Its relaxation is in the meta-GGA r²SCAN, as a closed shell. That state's bonds, charges and core levels are used to choose at most three atoms, within 5.5 Å of the defect. On that structure, r²SCAN, the screened hybrid HSE06 and the GGA PBEsol give each one's binding energy as the difference of two total energies (ΔSCF), without and with a whole core hole. Its electron leaves the cell, the valence electrons relax, and the atoms and the other core electrons are held. The hole has no spin, and there is no spin–orbit coupling. Such an energy holds a constant of the PAW file, so only its shift is given, from a reference in the same supercell. Our own code aligns each cell with the perfect one by its far atoms' core levels, and takes out the potential of a charged defect's images, as Kumagai and Oba's point charges (Phys. Rev. B 89, 195205) in the crystal's calculated static permittivity. Bader charges are from critic2, with the smooth valence density summed in the whole density's basins, so they can differ from all-electron ones. The warm-ups start from neutral atoms' density, which in a charged cell draws a harmless warning from VASP's mixer (BRMIX).", "definitions": "A positive shift is to a higher binding energy. It's that between two peaks of one sample, with one Fermi level, in the limit of few defects. A defect that moves the Fermi level also moves all the peaks together, which isn't counted. A charged defect's own potential is counted, with no screening by free carriers or by a nearby defect of the other sign. The initial-state part is from the Kohn–Sham core level in the ground state, and the screening part is the rest, which is negative where the electrons screen the hole better than at the reference. The final state is the one that an SCF with a closed shell reached, and there are no satellites, widths or intensities. Few atoms lie beside a dilute defect, so a shift doesn't show that its peak could be seen. A small v is a vacancy.", "lab_check": "This method missed its lab check, whose mark was a mean miss of 25%. On 36 shifts of a host's atom with one or two known bonds changed, r²SCAN's mean miss was 0.63 eV, or 56% of the measured shifts' mean size (59% in HSE06 and 52% in PBEsol). Of the 34 that were measured at 0.3 eV or more, it gave 33 the right sign and 1 almost no shift, but it gave the smaller shift of Si–H in silicon the wrong sign. All are lines of O, C, Si, Ge or As, so no metal's line was checked, and none was measured at a lone defect in a bulk crystal. They are of the same bond at a surface, at an interface or in a film, where its strain, screening and charge differ. Our shift was too large in 13 of the 14 where our defect was charged (mostly O–H), and too small in 15 of the 22 where it was neutral. On 6 shifts between two forms of a guest, mostly in heavily doped or implanted samples, r²SCAN's mean miss was 2.55 eV (89%), with every sign right. Most of that miss is from two shifts in SiO₂ between forms of opposite charge, which it made about 2.5 times too large.", "known_error": "In our tests in r²SCAN, a cell about twice as large moved 35 shifts at 16 charged defects by a mean 0.02 eV (1.5% of their mean size) and at most 0.08, and 12 shifts at 6 neutral ones by a mean 0.04 eV (6%) and at most 0.15, at a deep defect in silicon. A cutoff of 600 eV with harder PAW files for the light elements moved 20 shifts by a mean 0.01 eV (0.7%). Like atoms' core levels in the perfect cells differ by up to 0.04 eV, and mostly by under 0.01, so a shift of under 0.1 eV means little. Searching 47 defects again, with three times the random moves, found a state that was over 0.1 eV lower at 5 of their 154 stable charges (3%), all in oxides.", "notes": ["This PAW file for As freezes the shallow 3d shell that holds the hole, which can put its shifts off, above all beside O or F. ", "In our tests on a few gas molecules, the frozen core of this PAW file for Al put two Al 2p shifts a mean 0.15 eV (12%) off all-electron ΔSCF's in PySCF."], "lines": [{"line": "As 3d", "atom": "As1", "which": "the defect's own As", "neighbours_in_r²SCAN": "3 N at 2.02 to 2.50 Å", "Bader_charge_in_r²SCAN_e": 0.2, "against": "the line of As_Al(+2) in the same crystal", "shift_eV": {"r²SCAN": -5.76, "HSE06": -5.68, "PBEsol": -5.39}, "agreement_between_methods": "The three methods agree on the sign. They span 0.37 eV, or 7% of their mean size.", "parts_in_r²SCAN_eV": {"initial_state": -5.8, "screening": 0.04}, "alignment_and_images_included_in_r²SCAN_eV": -1.6, "reference_sites_in_r²SCAN": [{"neighbours": "4 N at 1.82 to 1.83 Å", "Bader_charge_e": 2.11}]}, {"line": "N 1s", "atom": "N2", "which": "the N whose bonds the defect changes most, or one of several such, which is on or near a site of its own, 2.0 Å from the nearest part of the defect", "neighbours_in_r²SCAN": "3 Al at 1.84 to 1.88 Å and 1 As at 2.02 Å", "Bader_charge_in_r²SCAN_e": -2.12, "against": "the line of N in the perfect crystal", "shift_eV": {"r²SCAN": -1.22, "HSE06": -1.22, "PBEsol": -1.17}, "agreement_between_methods": "The three methods agree on the sign. They span 0.05 eV, or 4% of their mean size.", "parts_in_r²SCAN_eV": {"initial_state": -0.74, "screening": -0.48}, "alignment_and_images_included_in_r²SCAN_eV": -0.74, "reference_sites_in_r²SCAN": [{"neighbours": "4 Al at 1.89 to 1.90 Å", "Bader_charge_e": -2.4}]}, {"line": "Al 2p", "atom": "Al20", "which": "the Al whose bonds the defect changes most, or one of several such, which is on or near a site of its own, 4.6 Å from the nearest part of the defect", "neighbours_in_r²SCAN": "5 N at 1.93 to 2.08 Å", "Bader_charge_in_r²SCAN_e": 2.42, "against": "the line of Al in the perfect crystal", "shift_eV": {"r²SCAN": -0.81, "HSE06": -0.82, "PBEsol": -0.8}, "agreement_between_methods": "The three methods agree on the sign. They span 0.02 eV, or 2% of their mean size.", "parts_in_r²SCAN_eV": {"initial_state": -0.68, "screening": -0.13}, "alignment_and_images_included_in_r²SCAN_eV": -0.67, "reference_sites_in_r²SCAN": [{"neighbours": "4 N at 1.89 to 1.90 Å", "Bader_charge_e": 2.4}]}], "structure_in_r²SCAN": {"shape": "One As lies 0.52 Å from a 4-fold site of Al, with 3 N at 2.02 to 2.50 Å. Of the host's other atoms, these have drawn together: Al–N from 3.08 to 2.08 Å.", "largest_force_eV_per_Å": 0.02, "triplet_above_the_closed_shell_at_this_structure_and_k_point_eV": 1.84, "nearest_and_most_shifted_atoms": {"columns": "atom, x, y and z (Å from the defect's middle), Bader charge (e), and initial-state shift (eV; Al 2p, As 3d and N 1s) from its own site in the perfect crystal, or for one of the defect's own atoms from its reference", "rows": ["As1 0.000 0.000 0.000 +0.20 -5.80", "N2 -1.272 -1.228 -0.967 -2.12 -0.74", "N3 0.398 1.719 -0.977 -2.12 -0.78", "N4 0.391 -0.246 2.455 -2.32 -1.79", "Al5 -2.635 -0.200 -0.185 +2.40 -0.87", "Al6 -1.168 2.372 -0.182 +2.40 -0.86", "N7 2.313 -1.360 -1.016 -2.32 -2.71", "Al8 0.363 1.585 2.396 +2.39 -0.90", "Al9 -1.206 -1.141 2.395 +2.39 -0.91", "Al10 1.952 2.421 -0.243 +2.40 -0.73", "Al11 -1.129 -2.935 -0.247 +2.40 -0.71", "Al12 0.411 1.545 -2.807 +2.40 -0.86", "Al13 -1.138 -1.156 -2.800 +2.40 -0.87", "N14 -1.174 2.480 1.734 -2.40 -0.78", "N15 -2.741 -0.252 1.729 -2.40 -0.79", "Al16 1.966 -1.157 2.334 +2.40 -0.96", "Al17 3.515 -0.291 -0.250 +2.40 -1.30", "Al18 1.993 -2.935 -0.253 +2.40 -1.29", "Al19 1.999 -1.175 -2.752 +2.39 -1.38", "Al20 0.400 -0.252 4.532 +2.42 -0.68", "N21 0.389 1.666 4.288 -2.40 -1.11", "N22 -1.262 -1.203 4.285 -2.40 -1.12", "N23 2.050 -1.206 4.253 -2.40 -1.16"]}, "references": {"As_Al(+2)": "One As lies on a 4-fold site of Al, with 4 N at 1.82 to 1.83 Å."}, "primitive_cell_Å": ["3.1071 0.0000 0.0000", "-1.5536 2.6908 0.0000", "0.0000 0.0000 4.9789"], "supercell_matrix": [[-4, 0, 0], [1, -2, 2], [2, 5, 0]], "nearest_image_Å": 12.4}, "run_times": ["r²SCAN relaxation in VASP, with core levels and a triplet's single point, 2 runs (160 atoms): 351 to 892 s each on 16 vCPUs (AMD EPYC, Intel Xeon).", "r²SCAN relaxation of the perfect cell in VASP, with core levels (160 atoms): 205 s on 16 vCPUs (AMD EPYC).", "r²SCAN single point in VASP, and its Bader charges in critic2, 3 runs (160 atoms): 245 to 251 s each on 16 vCPUs (AMD EPYC, Intel Xeon).", "r²SCAN single points without a core hole and with each, in VASP, from a semilocal warm-up, 4 runs (160 atoms): 252 to 673 s each on 16 vCPUs (AMD EPYC, Intel Xeon).", "HSE06 single point without a core hole, in VASP, from a semilocal warm-up, 3 runs (160 atoms): 309 to 627 s each on 16 vCPUs (Intel Xeon).", "HSE06 single point with a core hole, in VASP, from a semilocal warm-up, 6 runs (160 atoms): 383 to 658 s each on 16 vCPUs (AMD EPYC, Intel Xeon).", "PBEsol single points without a core hole and with each, in VASP, from a semilocal warm-up, 4 runs (160 atoms): 89 to 279 s each on 16 vCPUs (AMD EPYC, Intel Xeon).", "PBEsol single point without a core hole, in VASP, from a semilocal warm-up (160 atoms): 59 s on 16 vCPUs (Intel Xeon)."]}